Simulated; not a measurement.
{"formula": "BaLaMgRuO6", "space_group": "I-4", "property": "surface energy and band edges", "of": {"face": "(1 0 1)", "terminations": ["half a plane of Mg, with O at 1.06 Å beneath it as cut", "half a plane of Mg, with O at 0.92 Å beneath it as cut"]}, "method": {"name": "r²SCAN on a slab, with HSE06 for the band edges that are marked so", "program": "dft"}, "notes": ["Those differ slightly, which adds to the error of any difference between the runs, and can by itself fail a check.", "The cut leaves half of one plane on each side, and a face that ends in a whole plane can have very different values.", "The slab's two sides differ, so its energy and stress are their means, and any pair of numbers is in the order of the terminations.", "The slab is bare and stoichiometric. A learned potential (PET-OMat) chose its cut and starting positions, from which r²SCAN relaxed it, with its middle held.", "The remaining notes are on the crystal's structure and ground state.", "r²SCAN can choose the wrong magnetic order, or give one to a crystal that really has none."], "caution": "Some of these results are doubtful; see the notes after them.", "structure": {"cell": {"a": 5.605, "c": 8.063}, "sites": [["Ba", "2a", 0, 0, 0], ["La", "2b", 0, 0, 0.5], ["Mg", "2c", 0, 0.5, 0.25], ["Ru", "2d", 0, 0.5, 0.75], ["O", "4f", 0, 0.5, 0.5074], ["O", "8g", 0.2007, 0.215, 0.7346]], "relaxed_in": "r²SCAN", "starting_structure": "a calculated one from the Materials Project", "slab": {"atoms": 100, "thickness_A": 23.0, "surface_cell": {"a": 5.65, "b": 9.74, "gamma": 90.6}}}, "values": {"mean_surface_energy_J_per_m2": null, "ionisation_energy_eV": null, "electron_affinity_eV": null}, "ground_state": {"method": "r²SCAN", "program": "dft", "energy_above_hull_meV_per_atom": 14, "magnetic_order": "antiferromagnetic"}, "notes_on_the_results": {"notes": ["The slab, or the cell that it's set against, may not have kept the crystal's state of spins and orbitals, since the slab has under a quarter of that cell's gap. So its figures are unreliable, and none is given as a value.", "The cut breaks 10.9 Ba–O (2.70 to 2.99 Å), 10.9 La–O (2.51 to 3.15 Å) and 10.9 Mg–O (2.07 to 2.08 Å) bonds per nm², for the two new faces together.", "The remaining notes are on the crystal's structure and ground state.", "Without a U, the gap in r²SCAN of a compound with moments on an open d shell can be several times too narrow.", "The ground state leaves out spin–orbit coupling, which is strong on Ru, and can change or remove the moments, and with them the order and any gap."], "on_the_method": {"known_error": "None applies, since it gives no value."}}, "run_times": {"this_property": ["The learned potential PET-OMat, first guess at the structure, which DFT may not use (20 atoms): 10 s on 4 vCPUs (Intel Xeon).", "The learned potential PET-OMat, screening and relaxations of candidate slabs, 5 runs: from 1.8 min (at most 96 atoms, 1 face) to 7.4 min (at most 200 atoms, 6 faces) on 16 vCPUs, summing to 17 min.", "r²SCAN relaxation in a fixed cell (80 atoms, 4 k-points, spin-polarised, cell with vacuum, 6 steps): 6 s on one H100 GPU.", "r²SCAN relaxation in a fixed cell (80 atoms, 4 k-points, spin-polarised, cell with vacuum, 6 steps): 1.8 min on 16 vCPUs (Intel Xeon).", "r²SCAN single point (80 atoms, 6 k-points, spin-polarised, cell with vacuum): 6 s on one H100 GPU.", "r²SCAN single point, 2 runs (20 atoms, spin-polarised): 87 s (144 k-points) and 97 s (54 k-points) on 4 vCPUs.", "r²SCAN single point, 3 runs (spin-polarised): from 86 s (20 atoms, 900 k-points) to 2.6 min (20 atoms, 833 k-points) on 16 vCPUs, summing to 5.7 min.", "r²SCAN relaxation in a fixed cell, 5 runs (spin-polarised, cell with vacuum): from 2.3 min (120 atoms, 4 k-points, 5 steps) to 15 min (100 atoms, 28 k-points, 7 steps) on 16 vCPUs, summing to 29 min.", "r²SCAN single point, 16 runs (spin-polarised): from 11 s (20 atoms, 54 k-points) to 19 min (100 atoms, 60 k-points, cell with vacuum) on 16 vCPUs, summing to 78 min.", "r²SCAN single point (100 atoms, 60 k-points, spin-polarised, cell with vacuum): 13 min on 32 vCPUs (Intel Xeon).", "r²SCAN single point with band energies, 2 runs (120 atoms, bands at 14 k-points, spin-polarised, cell with vacuum): 4.3 min (6 k-points) and 6.5 min (12 k-points) on 16 vCPUs (AMD EPYC).", "r²SCAN single point with band energies (20 atoms, 30 k-points, bands at 1 k-point, spin-polarised): 22 s on 4 vCPUs (AMD EPYC).", "HSE06 single point with band energies (20 atoms, 30 k-points, bands at 5 k-points, spin-polarised): 51 s on 16 vCPUs (AMD EPYC).", "HSE06 single point, 3 runs (spin-polarised, cell with vacuum): from 5.8 min (80 atoms, 4 k-points) to 13 min (60 atoms, 12 k-points) on 16 vCPUs (AMD EPYC), summing to 25 min.", "r²SCAN single point, 3 runs (spin-polarised, cell with vacuum): from 7.1 min (60 atoms, 16 k-points) to 2.3 h (60 atoms, 100 k-points) on 16 vCPUs (AMD EPYC), summing to 2.8 h.", "r²SCAN single point (100 atoms, 49 k-points, spin-polarised, cell with vacuum): 87 min on 32 vCPUs (Intel Xeon).", "Together these used 143 vCPU-hours and 12 s of an H100.", "These runs were for 7 cuts of its faces together."]}}